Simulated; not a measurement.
{"material": "amorphous SiO₂/largely crystalline HfO₂ with an oxide layer of 50% Al and 50% P", "family": "dipole layers between amorphous silica and largely crystalline hafnia", "design": {"dopant": "P", "codopant": "Al", "share": 50}, "added_cations_1e14_per_cm2": {"Al": 3.63, "P": 3.63}, "method": "Learned potentials made this structure. NEP89 quenched the two films, and PET-MAD relaxed them, and then, with every mass set to 25 u, melted the middle of the stack at 5000 K, held it at 3200 K for 4.5 ps, cooled it to 1400 K in 9 ps and then to 100 K, and relaxed it. r²SCAN at 500 eV (PAW, Γ point, dipole correction) then relaxed it for up to 12 steps, towards 0.12 eV/Å. Atoms tagged 0 stayed where the potentials put them, and those tagged 2 moved as one body. The undoped stacks' and crystalline oxides' values were calculated beforehand in the DFT code, with the same PAW files. A threshold shift is the vacuum step of a blank, which is the same stack with a layer of HfO₂, less this stack's. In trials with P alone, no chain of bonds joined the silica to the hafnia in 3 of 16 cells. The shift of such a cell is that of two separate faces with the oxide between them, and not of a bonded gate stack.", "check_against_measurements": "This method missed its check: for six elements, differences between mean shifts were 0.32 V off, where 0.25 was allowed and predicting no change gives 0.44. That supports a large change's direction, and not its size. The other quantities are unchecked. Measured with Al alone, in other stacks: +40 mV for each 10¹⁴/cm² (Suarez-Segovia et al., IEEE Electron Device Letters), and +0.12 V for 0.56 nm of its oxide (Zheng et al., IEEE Transactions on Electron Devices, 2022). No measured shift was compared for P.", "limits": "There is no silicon channel, gate metal or fixed charge, and the layer was put at the interface by hand. The potentials have no explicit long-range electrostatics. PET-MAD's energies favour large dipoles more than r²SCAN's do, so it probably exaggerates differences between layers. The slab's free faces can set its gap. The melt's height is fixed by an assumed volume for each oxide, which the added thickness mostly repeats.", "note": "This is one small glass. Its step scatters from glass to glass by 0.6 to 1.2 V, depending on the layer, so only the mean of many is a prediction. A state's shares are as the DFT code divides it among the atoms, and another division would give other shares.", "zero_of_the_shifts": "The blank only adds HfO₂ to HfO₂, which should shift nothing, yet its vacuum step lies 0.26 ± 0.05 V from that of the stack with no layer, for an unknown cause. So the zero of these shifts is unsure by about that much, and those from the blank were mostly more negative than the measured ones. This layer's mean shift is negative from the blank and positive from the stack with no layer, so the calculation doesn't show which way it moves a threshold.", "threshold_shift_of_all_cells_V": {"mean": -0.025, "standard_error": 0.11, "cells": 124, "mean_from_the_stack_with_no_layer": 0.246}, "r2SCAN": {"vacuum_step_hafnia_less_silica_eV": -0.621, "slab_gap_eV": 4.426, "highest_filled_state_shares": {"Si": 0.0, "O": 0.95, "Hf": 0.05, "Al": 0.0, "P": 0.0}, "lowest_empty_state_shares": {"Si": 0.0, "O": 0.39, "Hf": 0.61, "Al": 0.0, "P": 0.0}, "threshold_shift_V": -0.984, "largest_force_left_eV_per_angstrom": 0.103, "dopants": {"Al": {"effective_coordination_number": 4.15, "oxygen_bond_angstrom": 1.788, "share_of_its_oxygens_on_Si": 0.24, "share_of_its_oxygens_on_Hf": 0.53}, "P": {"effective_coordination_number": 3.97, "oxygen_bond_angstrom": 1.537, "share_of_its_oxygens_on_Si": 0.19, "share_of_its_oxygens_on_Hf": 0.5}}, "Si_O_Si_bridges": 42, "oxygens_on_one_Si": 12, "O_O_bonds": 0}, "structure_from_the_learned_potentials": {"cell_angstrom": [10.5, 10.5, 30.0], "elements": "Si Si O O Si O O Si O Si Si Si O O O O Si Si O O O O Si O O O O O Si O Si O O O O O Si O Si O Si O O O O O O O O O Si O Si Si Si Si O Si O O O O O Si Si O O O O O O Si O Hf O Hf O O O O O O O O O Hf O Hf Hf O O O O O O Hf Hf O Hf Hf O O O O O O Hf Hf O Hf Hf Hf O O Hf O Hf O O Hf O Hf O O Hf Hf O Hf O O O O O O Hf O O O O Hf O Hf O O O Al O O O O Al O O P O Al O P O O P O O O Al O P O", "tags": "011000010001101000101101010110100101011010111000000101110001111011010101222121111121211212211212111121122221112122212222222212112221112211221111111111111111111111111111", "positions_angstrom": [[4.136, 7.156, 6.613], [7.498, 0.483, 11.748], [7.621, 1.826, 10.842], [8.192, 3.64, 8.932], [0.783, 10.255, 6.265], [3.46, 0.611, 9.297], [5.888, 6.121, 8.832], [4.553, 6.144, 11.885], [10.328, 5.417, 8.21], [1.398, 2.364, 6.759], [1.23, 7.497, 6.184], [7.246, 2.751, 19.123], [8.101, 9.588, 11.098], [1.045, 3.868, 6.335], [2.489, 2.828, 10.247], [9.166, 0.664, 9.13], [3.33, 0.616, 7.69], [4.938, 7.411, 9.229], [5.945, 5.472, 12.285], [4.761, 0.127, 7.151], [4.351, 2.09, 13.685], [8.162, 5.431, 13.707], [5.347, 4.935, 7.81], [3.266, 0.768, 11.825], [4.253, 4.158, 8.719], [6.424, 0.635, 14.899], [7.31, 9.97, 7.366], [1.223, 6.765, 10.335], [8.869, 8.148, 11.004], [4.71, 5.647, 6.494], [8.459, 3.142, 10.436], [0.608, 2.029, 8.14], [0.932, 1.259, 5.63], [1.037, 0.624, 10.356], [3.703, 7.352, 8.172], [3.629, 5.015, 11.198], [5.804, 9.42, 7.435], [4.904, 2.721, 11.078], [7.556, 5.605, 12.239], [8.168, 1.87, 6.985], [10.475, 1.521, 9.532], [9.794, 10.191, 6.862], [8.355, 0.722, 13.106], [5.902, 0.471, 12.086], [2.169, 8.237, 12.667], [0.265, 6.257, 5.741], [1.03, 7.616, 7.814], [5.348, 8.243, 6.366], [2.071, 10.156, 7.284], [5.714, 8.797, 8.938], [7.937, 3.423, 7.358], [10.029, 2.737, 10.494], [8.584, 0.428, 7.608], [2.542, 1.199, 10.474], [3.867, 3.697, 10.266], [1.059, 7.246, 11.896], [6.418, 3.913, 7.181], [10.377, 4.962, 6.648], [2.784, 7.264, 5.756], [4.599, 7.36, 10.809], [10.182, 8.076, 12.002], [8.18, 4.387, 11.388], [3.98, 6.756, 13.312], [0.256, 6.779, 8.979], [4.661, 1.532, 12.228], [7.835, 7.031, 11.54], [2.973, 2.084, 7.06], [9.442, 7.642, 9.539], [0.846, 8.879, 5.414], [2.722, 7.932, 15.195], [8.918, 4.305, 6.403], [7.889, 1.166, 14.597], [3.559, 0.265, 24.522], [10.179, 7.263, 23.058], [6.045, 2.013, 22.758], [5.885, 7.281, 19.359], [6.043, 5.512, 22.765], [6.717, 9.344, 19.821], [9.05, 4.613, 16.114], [7.78, 2.858, 14.588], [4.708, 3.742, 21.019], [1.923, 1.092, 20.608], [0.794, 9.011, 22.766], [4.228, 8.633, 18.762], [0.791, 5.514, 22.772], [8.966, 5.391, 20.412], [2.536, 4.201, 14.051], [2.266, 2.014, 24.15], [3.656, 2.091, 20.36], [8.808, 3.762, 24.527], [8.768, 2.018, 22.563], [7.106, 0.262, 17.541], [9.4, 9.27, 18.574], [3.521, 2.02, 22.566], [1.235, 7.315, 17.46], [10.179, 3.763, 23.055], [0.228, 1.907, 20.217], [1.145, 5.831, 12.717], [2.715, 8.768, 17.239], [5.503, 10.448, 18.604], [6.044, 9.012, 22.763], [2.395, 2.311, 16.174], [10.198, 3.771, 20.907], [3.52, 9.011, 22.57], [3.557, 3.762, 24.525], [8.766, 5.512, 22.57], [2.265, 5.512, 24.155], [3.169, 8.854, 20.517], [7.011, 3.263, 17.615], [8.65, 8.978, 20.402], [2.265, 9.011, 24.153], [9.0, 0.452, 17.612], [8.808, 0.265, 24.517], [8.806, 7.263, 24.528], [7.514, 9.011, 24.151], [10.092, 7.445, 20.784], [10.182, 0.263, 23.05], [6.366, 3.762, 24.576], [3.516, 5.512, 22.568], [7.516, 2.014, 24.147], [3.556, 7.262, 24.523], [4.932, 0.263, 23.052], [6.369, 0.265, 24.576], [1.116, 3.761, 24.582], [10.108, 6.196, 16.727], [7.514, 5.511, 24.153], [10.04, 5.939, 18.734], [3.492, 5.27, 20.36], [1.119, 0.264, 24.576], [1.116, 7.265, 24.586], [6.366, 7.263, 24.579], [8.704, 1.891, 19.058], [5.917, 1.83, 19.461], [4.396, 0.066, 20.634], [4.928, 3.762, 23.051], [8.768, 9.009, 22.568], [2.449, 3.659, 19.829], [4.654, 7.379, 20.984], [0.794, 2.015, 22.763], [4.929, 7.261, 23.052], [9.838, 0.2, 20.905], [6.652, 4.082, 15.956], [7.644, 6.965, 20.243], [1.718, 9.056, 19.145], [7.565, 4.071, 19.998], [3.53, 2.993, 14.918], [6.657, 7.912, 17.57], [0.1, 3.82, 13.732], [4.815, 3.758, 15.748], [0.767, 1.69, 18.107], [5.428, 9.753, 15.135], [8.666, 7.457, 16.176], [9.055, 0.799, 15.658], [7.114, 7.466, 16.192], [2.192, 6.859, 20.254], [0.786, 7.405, 19.294], [0.868, 5.727, 15.176], [3.285, 8.084, 13.793], [4.277, 9.236, 13.795], [6.553, 6.062, 15.991], [1.194, 4.876, 13.955], [6.59, 8.395, 15.114], [4.531, 9.799, 16.646], [4.795, 5.71, 18.931], [9.044, 4.122, 14.433], [3.344, 1.289, 18.291], [2.11, 1.362, 17.342], [1.816, 10.462, 16.733]]}, "structure_after_r2SCAN": {"cell_angstrom": [10.5, 10.5, 30.0], "elements": "Si Si O O Si O O Si O Si Si Si O O O O Si Si O O O O Si O O O O O Si O Si O O O O O Si O Si O Si O O O O O O O O O Si O Si Si Si Si O Si O O O O O Si Si O O O O O O Si O Hf O Hf O O O O O O O O O Hf O Hf Hf O O O O O O Hf Hf O Hf Hf O O O O O O Hf Hf O Hf Hf Hf O O Hf O Hf O O Hf O Hf O O Hf Hf O Hf O O O O O O Hf O O O O Hf O Hf O O O Al O O O O Al O O P O Al O P O O P O O O Al O P O", "tags": "011000010001101000101101010110100101011010111000000101110001111011010101222121111121211212211212111121122221112122212222222212112221112211221111111111111111111111111111", "positions_angstrom": [[4.136, 7.156, 6.613], [7.458, 0.435, 11.661], [7.571, 1.788, 10.766], [8.192, 3.64, 8.932], [0.783, 10.255, 6.265], [3.46, 0.611, 9.297], [5.888, 6.121, 8.832], [4.536, 6.12, 11.864], [10.328, 5.417, 8.21], [1.398, 2.364, 6.759], [1.23, 7.497, 6.184], [7.17, 2.672, 18.932], [8.052, 9.54, 11.014], [1.045, 3.868, 6.335], [2.468, 2.819, 10.224], [9.166, 0.664, 9.13], [3.33, 0.616, 7.69], [4.938, 7.411, 9.229], [5.922, 5.447, 12.28], [4.761, 0.127, 7.151], [4.371, 2.043, 13.654], [8.19, 5.436, 13.642], [5.347, 4.935, 7.81], [3.233, 0.759, 11.816], [4.253, 4.158, 8.719], [6.402, 0.584, 14.775], [7.31, 9.97, 7.366], [1.215, 6.75, 10.315], [8.833, 8.112, 10.956], [4.71, 5.647, 6.494], [8.433, 3.103, 10.422], [0.608, 2.029, 8.14], [0.932, 1.259, 5.63], [1.029, 0.606, 10.337], [3.703, 7.352, 8.172], [3.609, 5.003, 11.169], [5.804, 9.42, 7.435], [4.882, 2.7, 11.053], [7.531, 5.582, 12.198], [8.168, 1.87, 6.985], [10.473, 1.518, 9.531], [9.794, 10.191, 6.862], [8.337, 0.671, 12.998], [5.863, 0.419, 11.993], [2.136, 8.213, 12.587], [0.265, 6.257, 5.741], [1.03, 7.616, 7.814], [5.348, 8.243, 6.366], [2.071, 10.156, 7.284], [5.714, 8.797, 8.938], [7.937, 3.423, 7.358], [10.006, 2.715, 10.503], [8.584, 0.428, 7.608], [2.525, 1.193, 10.464], [3.849, 3.682, 10.252], [1.013, 7.218, 11.869], [6.418, 3.913, 7.181], [10.377, 4.962, 6.648], [2.784, 7.264, 5.756], [4.596, 7.349, 10.804], [10.127, 8.033, 11.973], [8.12, 4.326, 11.383], [3.928, 6.716, 13.272], [0.256, 6.779, 8.979], [4.647, 1.497, 12.191], [7.795, 6.983, 11.451], [2.973, 2.084, 7.06], [9.434, 7.634, 9.499], [0.846, 8.879, 5.414], [2.652, 7.904, 15.092], [8.918, 4.305, 6.403], [7.858, 1.134, 14.481], [3.44, 0.179, 24.339], [10.06, 7.177, 22.876], [5.926, 1.928, 22.576], [5.785, 7.195, 19.193], [5.924, 5.426, 22.583], [6.63, 9.256, 19.656], [9.002, 4.539, 16.023], [7.721, 2.819, 14.429], [4.602, 3.666, 20.832], [1.829, 1.001, 20.425], [0.674, 8.925, 22.583], [4.147, 8.562, 18.599], [0.672, 5.428, 22.589], [8.867, 5.309, 20.242], [2.495, 4.102, 13.876], [2.147, 1.928, 23.968], [3.551, 2.014, 20.183], [8.688, 3.676, 24.344], [8.649, 1.932, 22.38], [7.06, 0.162, 17.384], [9.322, 9.168, 18.409], [3.402, 1.934, 22.384], [1.158, 7.263, 17.297], [10.059, 3.677, 22.873], [0.132, 1.828, 20.067], [1.091, 5.8, 12.669], [2.636, 8.724, 17.106], [5.445, 10.372, 18.447], [5.924, 8.926, 22.58], [2.284, 2.262, 16.022], [10.088, 3.698, 20.728], [3.4, 8.925, 22.387], [3.438, 3.677, 24.342], [8.646, 5.426, 22.387], [2.146, 5.426, 23.972], [3.077, 8.785, 20.346], [6.952, 3.14, 17.404], [8.556, 8.882, 20.232], [2.146, 8.926, 23.971], [8.945, 0.372, 17.47], [8.688, 0.18, 24.334], [8.687, 7.177, 24.346], [7.395, 8.925, 23.968], [10.002, 7.366, 20.617], [10.063, 0.177, 22.867], [6.247, 3.676, 24.394], [3.397, 5.426, 22.386], [7.397, 1.928, 23.964], [3.437, 7.176, 24.341], [4.812, 0.178, 22.869], [6.249, 0.179, 24.394], [0.997, 3.675, 24.4], [10.048, 6.131, 16.6], [7.395, 5.426, 23.971], [9.963, 5.877, 18.579], [3.391, 5.186, 20.168], [1.0, 0.178, 24.394], [0.997, 7.179, 24.403], [6.247, 7.178, 24.396], [8.623, 1.816, 18.899], [5.845, 1.757, 19.275], [4.314, -0.006, 20.455], [4.809, 3.677, 22.868], [8.649, 8.923, 22.386], [2.35, 3.582, 19.629], [4.552, 7.287, 20.806], [0.675, 1.929, 22.58], [4.81, 7.175, 22.87], [9.739, 0.117, 20.725], [6.557, 4.019, 15.79], [7.548, 6.882, 20.071], [1.625, 9.001, 18.979], [7.461, 4.018, 19.778], [3.464, 2.943, 14.832], [6.568, 7.823, 17.403], [0.047, 3.753, 13.618], [4.704, 3.756, 15.677], [0.67, 1.622, 17.944], [5.397, 9.714, 15.026], [8.603, 7.39, 16.022], [9.03, 0.788, 15.532], [7.053, 7.398, 16.029], [2.102, 6.793, 20.061], [0.688, 7.351, 19.125], [0.874, 5.591, 15.116], [3.246, 8.06, 13.712], [4.238, 9.203, 13.689], [6.492, 5.998, 15.802], [1.156, 4.788, 13.86], [6.537, 8.342, 14.958], [4.467, 9.764, 16.505], [4.701, 5.634, 18.743], [9.005, 4.069, 14.348], [3.239, 1.222, 18.116], [2.006, 1.296, 17.177], [1.722, 10.402, 16.557]]}, "run_times": ["melt and quench of 2 cells with the learned potential PET-MAD, 64 runs (168 atoms): 2,604 to 7,128 s each on 4 vCPUs (AMD EPYC, Intel Xeon).", "r²SCAN relaxation, 127 runs (168 atoms): 114 to 1,436 s each on 16 vCPUs (AMD EPYC, Intel Xeon).", "HSE06 single point, 4 runs (168 atoms): 409 to 771 s each on 16 vCPUs (AMD EPYC, Intel Xeon)."]}